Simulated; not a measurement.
{"formula": "Sn2Te5", "space_group": "C2/m", "property": "Seebeck coefficient against doping and temperature", "of": {"carriers": "electrons"}, "method": {"name": "Boltzmann equation at a constant relaxation time, on r²SCAN's bands with spin–orbit coupling and without rVV10", "program": "The DFT code and BoltzTraP2 26.3.1", "known_error": "In our tests on six undoped semimetals at 300 K, it had the wrong sign in four, and missed the measured coefficients by 9 to 177 μV/K. In later tests with the DFT code on ScAs and WSi₂, whose bands overlap by over 1 eV, it had the right signs, and missed their small coefficients by up to 7 μV/K. In our tests on 18 doped crystals with gaps under 1 eV in r²SCAN, it missed 76 measured coefficients by 24 μV/K in the median, and nine in ten by under 100."}, "notes": ["BoltzTraP2 interpolated the bands from 420 k-points that symmetry leaves distinct, and misses further points near the edges by about 4 meV.", "The undoped values hang on the gap, and the coefficient above all on the assumption that electrons and holes have the same relaxation time.", "Each mass is that of one parabolic band with as many electrons and the same conductivity or Seebeck coefficient. Those are of the electrons alone, and count the undoped crystal's own among them.", "The values without an axis are for grains of all orientations side by side. In so low a symmetry the axes are the conductivity's principal ones, which are found anew at each doping and temperature.", "While one sign of carrier conducts, the coefficient depends on how the relaxation time changes with energy, and not on its length. The second set of values has scattering in proportion to the density of states, which in doped crystals missed measurements by more, nearly always falling short, and sometimes had the wrong sign.", "Doping only moves the Fermi level in the static crystal's bands, which is crude at 10²¹ per cm³. Phonon drag and polarons are left out, and whether the crystal can be so doped or so heated isn't calculated."], "caution": "Some of these results are doubtful; see the notes after them.", "values": {"net_doping_per_cm3": [1e+18, 1e+19, 1e+20, 1e+21], "seebeck_coefficient_microvolt_per_K": {"300 K": [-239, -119, -81, -58], "600 K": [14, -193, -161, -90], "900 K": [44, -57, -215, -112]}, "seebeck_coefficient_with_scattering_by_density_of_states_microvolt_per_K": {"300 K": [-190, -66, 36, -19], "600 K": [37, -84, 6, 3], "900 K": [79, 43, -23, 15]}, "seebeck_coefficient_by_axis_microvolt_per_K": {"best conducting": {"300 K": [-232, -118, -80, -61], "600 K": [64, -188, -163, -94], "900 K": [81, -24, -218, -115]}, "second": {"300 K": [-272, -120, -79, -41], "600 K": [-146, -219, -147, -72], "900 K": [-53, -150, -204, -99]}, "third": {"300 K": [-214, -122, -87, -62], "600 K": [-63, -175, -174, -95], "900 K": [-51, -102, -218, -118]}}, "conductivity_over_relaxation_time_1e18_per_ohm_m_s": {"300 K": [0.18, 1.4, 8.7, 49], "600 K": [0.72, 1.2, 7.5, 45], "900 K": [2.1, 2.1, 6.3, 40]}, "conductivity_over_relaxation_time_by_axis_1e18_per_ohm_m_s": {"best conducting": {"300 K": [0.34, 2.7, 17, 96], "600 K": [1.5, 2.4, 14, 89], "900 K": [4.6, 4.2, 12, 79]}, "second": {"300 K": [0.12, 1.0, 6.0, 28], "600 K": [0.33, 0.84, 5.1, 25], "900 K": [0.91, 1.0, 4.0, 22]}, "third": {"300 K": [0.068, 0.55, 3.4, 23], "600 K": [0.3, 0.51, 3.1, 21], "900 K": [0.9, 0.96, 2.7, 19]}}, "undoped_seebeck_coefficient_microvolt_per_K": {"300 K": 80, "600 K": 64, "900 K": 54}, "undoped_seebeck_coefficient_with_scattering_by_density_of_states_microvolt_per_K": {"300 K": 46, "600 K": 68, "900 K": 83}, "undoped_seebeck_coefficient_by_axis_microvolt_per_K": {"best conducting": {"300 K": 147, "600 K": 114, "900 K": 91}, "second": {"300 K": -159, "600 K": -102, "900 K": -40}, "third": {"300 K": -42, "600 K": -37, "900 K": -42}}, "undoped_conductivity_over_relaxation_time_1e18_per_ohm_m_s": {"300 K": 0.084, "600 K": 0.74, "900 K": 2.2}, "undoped_conductivity_over_relaxation_time_by_axis_1e18_per_ohm_m_s": {"best conducting": {"300 K": 0.19, "600 K": 1.6, "900 K": 4.7}, "second": {"300 K": 0.035, "600 K": 0.31, "900 K": 0.9}, "third": {"300 K": 0.032, "600 K": 0.29, "900 K": 0.9}}, "undoped_carriers_of_each_sign_per_cm3": {"300 K": 2.1e+17, "600 K": 2.3e+18, "900 K": 9.6e+18}, "fermi_level_above_the_conduction_band_bottom_eV": {"300 K": [-0.02, 0.07, 0.23, 0.4], "600 K": [-0.05, 0.02, 0.18, 0.39], "900 K": [-0.08, -0.04, 0.12, 0.36]}, "conductivity_mass_in_electron_masses": {"300 K": [0.18, 0.2, 0.32, 0.58], "600 K": [0.24, 0.26, 0.37, 0.63], "900 K": [0.37, 0.38, 0.46, 0.71]}, "seebeck_mass_in_electron_masses": {"300 K": [0.2, 0.21, 0.61, 1.9], "600 K": [0.3, 0.34, 0.73, 1.6], "900 K": [0.62, 0.64, 0.89, 1.4]}, "highest_power_factor_over_relaxation_time_1e10_W_per_m_K2_s": {"300 K": 17, "600 K": 39, "900 K": 54}, "doping_at_that_power_factor_per_cm3": {"300 K": 8e+20, "600 K": 7e+20, "900 K": 6e+20}, "seebeck_coefficient_at_that_power_factor_microvolt_per_K": {"300 K": -66, "600 K": -110, "900 K": -139}, "with_a_coefficient_of_at_least_100_microvolt_per_K": {"highest_power_factor_over_relaxation_time_1e10_W_per_m_K2_s": {"300 K": 2.1}, "doping_at_that_power_factor_per_cm3": {"300 K": 8e+18}, "seebeck_coefficient_at_that_power_factor_microvolt_per_K": {"300 K": -132}}, "gap_of_these_bands_eV": 0.13}, "structure": {"cell": {"a": 14.419, "b": 4.288, "c": 9.673, "beta": 124.97}, "sites": [["Sn", "4i", 0.3779, 0, 0.6386], ["Te", "2a", 0, 0, 0], ["Te", "4i", 0.1191, 0, 0.5709], ["Te", "4i", 0.3899, 0, 0.0872]], "relaxed_in": "r²SCAN+rVV10", "starting_structure": "a calculated one from the Alexandria database"}, "ground_state": {"method": "r²SCAN+rVV10", "program": "dft", "energy_above_hull_meV_per_atom": 74, "magnetic_order": "none"}, "notes_on_the_results": {"notes": ["The undoped crystal's own electrons and holes change the coefficient by 10 μV/K or more up to 10¹⁸ per cm³ at 300 K, up to 10¹⁹ at 600 K and up to 10²⁰ at 900 K, and the second set's often at heavier doping and lower temperature too. Those values, of which some even have their sign reversed, hang on the gap, and on giving electrons and holes the same relaxation time. r²SCAN usually makes a gap too narrow. HSE06 gives these bands a gap of 0.32 eV.", "The bands have a gap of 0.13 eV, against a gap of 0.18 eV without spin–orbit coupling. A narrow gap or an overlap can change much with the method, and these results with it.", "Within 0.3 eV of their bottom, the conduction bands have minima at the zone-boundary point k = (1, 0, 0) (one valley), at a point near k = (0.6, 0, −0.46) (2 valleys, 0.21 eV higher) and at a point near k = (0.1, 0, −0.21) (2 valleys, 0.29 eV higher). Here k is in the reciprocal axes of the conventional cell. Valleys with a barrier of under 15 meV between them count as one.", "The highest power factor is sought among the dopings of 10¹⁷ to 10²¹ per cm³ that give the coefficient the carriers' own sign, and leave the Fermi level within 0.5 eV of the gap. At 300 K its coefficient is under 100 μV/K in size, so the carriers' own conduction of heat would leave a poor thermoelectric.", "The remaining notes are on the crystal's structure and ground state.", "In r²SCAN+rVV10, a gap as narrow as this crystal's is often half the real one, or less."]}, "run_times": {"this_property": ["r²SCAN single point, 2 runs (7 atoms): 7 s (180 k-points) and 10 s (48 k-points) on 4 vCPUs.", "r²SCAN single point with band energies, 2 runs (7 atoms, 108 k-points): 18 s (bands at 27 k-points) and 40 s (bands at 169 k-points) on 4 vCPUs (Intel Xeon Platinum 8375C).", "r²SCAN+SOC single point with band energies, 4 runs (7 atoms, 81 k-points): from 16 s (bands at 55 k-points) to 46 s (bands at 194 k-points) on 16 vCPUs (AMD EPYC), summing to 1.9 min.", "BoltzTraP2, band interpolation and Boltzmann transport (7 atoms, 7 bands, 420 irreducible k-points): 22 s on 4 vCPUs (AMD EPYC).", "BoltzTraP2, band interpolation and search for valleys (7 atoms, 7 bands, 420 irreducible k-points): 16 s on 4 vCPUs (AMD EPYC).", "Together these used 38 vCPU-minutes."]}}